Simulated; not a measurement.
{"formula": "Mn3Nb(PO4)4", "space_group": "P1", "property": "surface energy and band edges", "of": {"face": "(0 1 -1)", "terminations": ["half a plane of O, with P at 0.14 Å and O at 0.24 Å beneath it as cut", "half a plane of O, with Mn at 0.60 Å beneath it as cut"]}, "method": {"name": "r²SCAN+U (U = 1.7 eV on Mn) on a slab, with HSE06 for the band edges that are marked so", "program": "dft", "known_error": "Magnets with a gap are untested, and on ten faces of other crystals ionisation energies were on average 0.8 eV too low in r²SCAN and 0.4 eV off in HSE06, and up to 1.7 and 1.1 too low. No slab in those tests had a U."}, "notes": ["The slab was started in the crystal's magnetic order, and no other was tried at the face.", "The band edges are the crystal's own, and leave out the face's states in the gap, which either side may hold.", "The moments are sizes, for each element's outermost atoms, however deep those lie. Each is within a sphere whose radius is about 0.4 of its atom's shortest bond, so a change in that bond at the face changes the value by that alone.", "The cut leaves half of one plane on each side, and a face that ends in a whole plane can have very different values.", "The cut breaks 10.4 Mn–O (1.97 to 2.47 Å) and 1.7 P–O (1.60 Å) bonds per nm², for the two new faces together.", "The slab's two sides differ, so its energy and stress are their means, and any pair of numbers is in the order of the terminations.", "The slab is bare and stoichiometric. A learned potential (PET-OMat) chose its cut and starting positions, from which r²SCAN+U relaxed it, with its middle held. A reconstruction may have been missed.", "The remaining notes are on the crystal's structure and ground state.", "In our tests on oxides, the gap in r²SCAN with a U missed measured ones by 0.5 eV on average, and was about as often too wide as too narrow.", "r²SCAN+U can choose the wrong magnetic order, or give one to a crystal that really has none."], "caution": "Some of these results are doubtful; see the notes after them.", "structure": {"cell": {"a": 4.954, "b": 6.01, "c": 9.939, "alpha": 89.54, "beta": 88.68, "gamma": 89.56}, "sites": [["Mn", "1a", 0, 0, 0], ["Mn", "1a", 0.1394, 0.4854, 0.4407], ["Mn", "1a", 0.503, 0.4877, 0.947], ["Nb", "1a", 0.6326, 0.9805, 0.5071], ["P", "1a", 0.2264, 0.9862, 0.3189], ["P", "1a", 0.4768, 0.9753, 0.8244], ["P", "1a", 0.646, 0.4791, 0.6388], ["P", "1a", 0.9529, 0.4956, 0.1236], ["O", "1a", 0.2454, 0.9928, 0.1717], ["O", "1a", 0.2611, 0.4816, 0.0937], ["O", "1a", 0.3306, 0.176, 0.8851], ["O", "1a", 0.3362, 0.7682, 0.8848], ["O", "1a", 0.3493, 0.4816, 0.6138], ["O", "1a", 0.3779, 0.177, 0.3942], ["O", "1a", 0.3822, 0.79, 0.3907], ["O", "1a", 0.4153, 0.9756, 0.6646], ["O", "1a", 0.7264, 0.4797, 0.7839], ["O", "1a", 0.7779, 0.9769, 0.827], ["O", "1a", 0.7854, 0.2731, 0.5641], ["O", "1a", 0.7871, 0.6825, 0.5614], ["O", "1a", 0.8, 0.3051, 0.0514], ["O", "1a", 0.8178, 0.7048, 0.0668], ["O", "1a", 0.9228, 0.475, 0.2764], ["O", "1a", 0.9339, 0.9815, 0.3764]], "relaxed_in": "r²SCAN+U (U = 1.7 eV on Mn)", "starting_structure": "a calculated one from the Materials Project", "slab": {"atoms": 144, "thickness_A": 15.4, "surface_cell": {"a": 9.91, "b": 12.56, "gamma": 111.9}}}, "values": {"mean_surface_energy_J_per_m2": 0.69, "ionisation_energy_eV": [7.6, 4.88], "electron_affinity_eV": [7.05, 4.32], "ionisation_energy_hse06_eV": [8.25, 5.44], "electron_affinity_hse06_eV": [6.51, 3.7], "empty_surface_states_below_conduction_bottom_eV": 0.56, "mean_tensile_surface_stress_averaged_over_directions_N_per_m": -0.6, "outer_atoms_move_out_from_slab_middle_A": [{"O": {"least": -0.24, "greatest": 1.09}}, {"O": -0.08}], "moment_within_spheres_of_topmost_atoms_μB": [{"Mn": {"least": 3.27, "greatest": 3.64}}, {"Mn": 3.99}], "their_moment_within_spheres_in_the_crystal_μB": [{"Mn": 3.36}, {"Mn": 4.16}]}, "ground_state": {"method": "r²SCAN+U", "program": "dft", "energy_above_hull_meV_per_atom": 69, "magnetic_order": "antiferromagnetic"}, "notes_on_the_results": {"notes": ["Relaxing forms new P–O bonds of 1.65 Å in place of severed ones.", "It moves O atoms by up to 2.3 Å, so the values are of a face that has rearranged, and may no longer end as it was cut.", "The surface energy isn't converged with thickness, or else the two slabs' spins or orbitals are in different states: a thinner slab gives 0.8 J/m².", "The slab has a gap of at most 0.2 eV. That may be because its faces have states of their own or charge passes between them, but also because its d or f electrons have filled other orbitals than in the crystal, so all its values are doubtful.", "In HSE06 the crystal and the slab may have their open shells in different states, so its band edges are less sure.", "In the slab's middle, the orbitals that have a U started from the crystal's own filling. Near its faces they went on from a thinner slab's, which had started from that too. The free atoms were slightly shaken. Some or all of the outer Mn ions ended in another filling than the crystal's. The outer ions' other fillings weren't searched, and one may lie lower.", "The remaining notes are on the crystal's structure and ground state.", "The crystal's relaxation began in space group Pm with 24 atoms in the primitive cell, and didn't keep that symmetry."]}, "run_times": {"this_property": ["The learned potential PET-OMat, first guess at the structure, which DFT may not use (48 atoms): 20 s on 4 vCPUs (AMD EPYC).", "The learned potential PET-OMat, screening and relaxations of candidate slabs, 10 runs: from 8 s (at most 96 atoms) to 11 min (at most 200 atoms, 7 faces) on 16 vCPUs, summing to 49 min.", "r²SCAN+U single point, 27 runs (spin-polarised): from 53 s (48 atoms, 72 k-points) to 46 min (240 atoms, 9 k-points, cell with vacuum) on 16 vCPUs, summing to 6.0 h.", "r²SCAN+U single point, 6 runs (spin-polarised, cell with vacuum): from 17 min (144 atoms, 30 k-points) to 75 min (240 atoms, 30 k-points) on 32 vCPUs (Intel Xeon), summing to 3.8 h.", "r²SCAN+U relaxation in a fixed cell, 7 runs (spin-polarised): from 6.6 min (48 atoms, 72 k-points, 8 steps) to 36 min (240 atoms, 4 k-points, cell with vacuum, 11 steps) on 16 vCPUs (Intel Xeon), summing to 2.1 h.", "r²SCAN+U single point with band energies, 4 runs (spin-polarised): from 36 s (48 atoms, 40 k-points, bands at 1 k-point) to 35 min (240 atoms, 9 k-points, bands at 14 k-points, cell with vacuum) on 16 vCPUs, summing to 68 min.", "HSE06 single point with band energies (48 atoms, 18 k-points, bands at 1 k-point, spin-polarised): 1.9 min on 32 vCPUs (Intel Xeon).", "HSE06 single point, 2 runs (spin-polarised, cell with vacuum): 2.7 h (96 atoms, 6 k-points) and 4.4 h (144 atoms, 4 k-points) on 32 vCPUs (Intel Xeon).", "Together these used 510 vCPU-hours.", "These runs were for 8 cuts of its faces together."]}}